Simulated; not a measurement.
{"material": "amorphous Si₈₉Y₁₁ oxide", "family": "silicate glasses and oxynitrides", "design": {"base": "Si", "second": "Y", "second_percent": 11, "third": null, "third_percent": 0, "fourth": null, "fourth_percent": 0, "nitrogen": 0}, "nominal_atomic_percent": {"O": 66.04, "Si": 30.22, "Y": 3.74}, "method": "One cell of this glass, which learned potentials quenched from the melt and DFT then relaxed. One cell's values scatter about the glass's. Springs kept the hot anions from pairing. So fast a quench leaves more disorder than a real glass has, and the composition may really crystallise or unmix. VASP then calculated the cells in r²SCAN+rVV10 at one k-point, without spin. A cell counts as relaxed if no force is over 0.15 eV/Å. A learned potential proposes how the ions follow a strain or a field, and directions in which it slides are pinned. That can leave one cell's modulus a fifth too high. The moduli are Voigt's averages, an upper bound. Neighbours are counted within 1.32 times the cation's usual distance to its three nearest anions, and their means are over the cations. The mean bond length averages each kind of bond's median. The formation energy is from the elements' crystals and molecules, whose runs had their own cutoff and k-meshes, with no correction. The electrons' responses are plain r²SCAN's. The spectrum is of independent electrons on a finer mesh, with the empty bands raised by HSE06's shift. Tauc's line is fitted where α is 30,000 to 200,000 per cm, and no gap is given where it ends well below the cells' lowest transitions. The index is at 633 nm, from ε∞ in a finite field, with that spectrum's dispersion.", "check_against_measurements": {"summary": "Against measurements on dense films and bulk glasses of oxides and oxynitrides, this method's mean error, and its root-mean-square error in a change, were: density 1% low and 5% (45 cases); Young's modulus 18% low and 21% (29 cases); index 1% high and 3% (34 cases); dielectric constant κ 3% low and 37% (76 cases); Tauc gap 13% low and 23% (31 cases, and 1 with no value). Over amorphous materials of all sorts, they were 1% high and 2% for 50 bond lengths, and 1% high and 13% for 53 coordination numbers. No formation energy or thermal conductivity was compared.", "properties": {"density": {"bar": "met", "least_change_taken_as_resolved": "12%"}, "Young's modulus": {"bar": "missed, with an error in a change of 21% (23% among films), against a bar of 11% and 64% for predicting no change", "least_change_taken_as_resolved": "26%"}, "refractive index": {"bar": "missed, with an error in a change of 4.1% among films, against a bar of 3.5% and 19% for predicting no change", "least_change_taken_as_resolved": "7%"}, "dielectric constant κ": {"bar": "missed, with an error in a change of 37% (45% among films), against a bar of 15% and 90% for predicting no change", "least_change_taken_as_resolved": "57%"}, "Tauc gap": {"bar": "missed, with an error in a change of 23%, against a bar of 9% and 39% for predicting no change", "least_change_taken_as_resolved": "26%"}, "mean bond length": {"bar": "missed, with an error in a change of 2.7% among films, against a bar of 2% and 22% for predicting no change", "least_change_taken_as_resolved": "4%"}, "mean coordination number": {"bar": "missed, with an error in a change of 13% (15% among films), against a bar of 10% and 69% for predicting no change", "least_change_taken_as_resolved": "17%"}}}, "atoms_in_the_cell": {"O": 66, "Si": 30, "Y": 4}, "density_g_per_cm3": 2.648, "mean_coordination": 4.206, "mean_bond_length_angstrom": 1.727, "formation_energy_ev_per_atom": -3.035, "static_dielectric_constant": 6.025, "refractive_index": 1.543, "tauc_gap_ev": 6.45, "electronic_dielectric_constant": 2.35, "hse06_gap_between_levels_at_gamma_ev": 5.894, "failures": ["It gave no elastic constants. They came out unstable, which this method's noise can cause."], "structure_from_the_learned_potential": {"cubic_cell_side_angstrom": 11.256, "positions_angstrom": {"O": [[3.271, 7.806, 4.364], [9.809, 5.97, 5.092], [4.188, 2.6, 4.448], [9.073, 3.166, 3.868], [7.056, 8.921, 2.368], [8.057, 11.201, 0.429], [1.339, 1.088, 10.141], [10.996, 1.306, 3.764], [0.229, 8.317, 9.645], [3.77, 5.047, 8.977], [7.093, 5.78, 0.447], [9.559, 4.879, 0.871], [4.788, 7.759, 1.735], [0.955, 7.478, 0.749], [2.288, 5.018, 11.169], [10.859, 2.994, 1.825], [10.519, 8.163, 6.269], [1.95, 3.382, 8.186], [2.685, 7.359, 9.975], [9.339, 9.566, 8.833], [8.845, 0.077, 4.537], [1.965, 9.773, 10.917], [10.536, 2.811, 10.534], [6.449, 11.254, 5.465], [6.614, 2.336, 3.551], [8.356, 2.501, 0.819], [9.158, 7.094, 9.565], [11.229, 10.47, 7.166], [6.706, 6.399, 9.066], [10.87, 2.626, 7.019], [4.789, 6.069, 10.964], [5.278, 10.235, 0.876], [10.594, 0.316, 0.239], [7.88, 2.19, 6.039], [8.643, 0.043, 7.094], [10.252, 0.813, 8.928], [1.979, 3.081, 5.66], [8.396, 8.18, 4.656], [6.266, 6.84, 3.918], [4.704, 0.919, 2.549], [9.881, 10.454, 2.381], [0.161, 4.104, 3.988], [8.668, 4.743, 8.344], [1.861, 8.903, 6.229], [4.71, 3.584, 2.101], [4.281, 2.322, 8.908], [3.567, 5.206, 4.832], [9.602, 9.072, 0.13], [3.389, 0.67, 0.334], [2.819, 5.891, 2.519], [6.912, 4.501, 5.168], [3.291, 11.106, 9.082], [1.06, 6.405, 4.335], [6.46, 8.219, 11.039], [8.584, 6.849, 2.409], [8.165, 6.964, 6.975], [5.594, 11.124, 7.948], [4.35, 9.786, 5.734], [7.388, 4.584, 2.611], [4.197, 7.393, 6.733], [3.962, 0.947, 6.649], [4.254, 3.902, 6.805], [0.005, 10.065, 4.585], [7.781, 1.791, 9.625], [0.567, 5.008, 6.525], [5.938, 1.441, 0.256]], "Si": [[9.231, 7.342, 5.759], [8.216, 5.517, 1.591], [8.266, 6.249, 8.501], [5.125, 11.048, 6.341], [3.288, 5.882, 10.276], [0.949, 3.436, 6.901], [9.88, 10.801, 7.975], [10.256, 11.092, 3.819], [7.511, 3.596, 4.003], [1.488, 8.229, 10.689], [5.852, 8.798, 1.233], [11.027, 1.254, 10.275], [5.055, 2.397, 3.092], [7.517, 7.722, 3.357], [7.508, 1.4, 11.128], [7.92, 0.633, 5.732], [4.283, 0.819, 8.273], [9.758, 3.236, 0.646], [2.481, 11.234, 10.468], [3.412, 8.476, 5.864], [9.904, 8.495, 9.898], [9.478, 10.54, 0.82], [0.337, 9.381, 6.026], [3.549, 3.631, 8.277], [4.845, 0.503, 1.003], [2.664, 6.371, 4.032], [6.266, 6.688, 10.604], [10.562, 2.82, 3.44], [3.465, 3.617, 5.397], [0.042, 5.354, 5.051]], "Y": [[0.98, 5.53, 1.436], [5.071, 5.67, 2.119], [8.858, 2.644, 7.93], [5.739, 6.066, 5.983]]}}, "structure_relaxed_by_dft": {"cubic_cell_side_angstrom": 11.223, "positions_angstrom": {"O": [[3.271, 7.784, 4.351], [9.768, 5.945, 5.068], [4.22, 2.583, 4.463], [9.064, 3.16, 3.84], [7.034, 8.94, 2.375], [8.024, 11.168, 0.437], [1.331, 1.074, 10.066], [10.989, 1.293, 3.753], [0.228, 8.312, 9.591], [3.769, 5.043, 8.943], [7.085, 5.757, 0.432], [9.544, 4.875, 0.879], [4.8, 7.731, 1.741], [0.927, 7.443, 0.728], [2.28, 4.996, 11.123], [10.847, 2.975, 1.809], [10.501, 8.121, 6.275], [1.948, 3.359, 8.164], [2.679, 7.352, 9.939], [9.281, 9.533, 8.793], [8.828, 0.083, 4.511], [1.944, 9.75, 10.903], [10.508, 2.818, 10.489], [6.414, 0.024, 5.413], [6.619, 2.305, 3.513], [8.335, 2.499, 0.819], [9.138, 7.058, 9.543], [11.183, 10.447, 7.149], [6.679, 6.385, 9.032], [10.828, 2.604, 6.989], [4.772, 6.06, 10.94], [5.239, 10.206, 0.836], [10.558, 0.324, 0.234], [7.856, 2.21, 5.985], [8.591, 0.06, 7.061], [10.187, 0.814, 8.902], [1.973, 3.062, 5.638], [8.389, 8.188, 4.65], [6.252, 6.846, 3.941], [4.675, 0.891, 2.565], [9.865, 10.409, 2.37], [0.175, 4.1, 3.971], [8.637, 4.717, 8.325], [1.863, 8.874, 6.227], [4.69, 3.561, 2.103], [4.287, 2.313, 8.888], [3.554, 5.181, 4.801], [9.573, 9.041, 0.124], [3.347, 0.693, 0.355], [2.804, 5.878, 2.501], [6.865, 4.48, 5.143], [3.321, 11.051, 9.084], [1.056, 6.405, 4.34], [6.463, 8.203, 11.009], [8.541, 6.854, 2.402], [8.14, 6.938, 6.953], [5.612, 11.113, 7.915], [4.363, 9.728, 5.741], [7.372, 4.572, 2.607], [4.162, 7.331, 6.729], [3.923, 0.92, 6.636], [4.246, 3.89, 6.788], [0.007, 10.014, 4.574], [7.73, 1.791, 9.6], [0.565, 4.99, 6.517], [5.907, 1.449, 0.286]], "Si": [[9.209, 7.323, 5.743], [8.194, 5.512, 1.591], [8.238, 6.225, 8.479], [5.113, 11.016, 6.316], [3.28, 5.873, 10.242], [0.943, 3.414, 6.881], [9.824, 10.774, 7.943], [10.243, 11.049, 3.804], [7.499, 3.57, 3.995], [1.473, 8.21, 10.65], [5.844, 8.789, 1.227], [10.99, 1.256, 10.231], [5.049, 2.371, 3.09], [7.489, 7.732, 3.361], [7.472, 1.401, 11.107], [7.889, 0.648, 5.686], [4.282, 0.81, 8.255], [9.736, 3.232, 0.641], [2.47, 11.202, 10.445], [3.405, 8.435, 5.86], [9.868, 8.47, 9.855], [9.449, 10.506, 0.818], [0.34, 9.349, 6.021], [3.545, 3.621, 8.259], [4.807, 0.503, 1.012], [2.653, 6.356, 4.016], [6.247, 6.673, 10.575], [10.555, 2.807, 3.426], [3.46, 3.602, 5.379], [0.042, 5.342, 5.041]], "Y": [[0.969, 5.497, 1.416], [5.058, 5.644, 2.131], [8.815, 2.626, 7.904], [5.741, 6.047, 6.002]]}}, "run_times": ["melt and quench on the learned potential PET-MAD-S 1.6 (with VASP's single points, to correct its pressure), 6 runs (98 to 103 atoms): 5,059 to 6,545 s each on 4 vCPUs (AMD EPYC).", "r²SCAN+rVV10 relaxation in VASP, 6 runs (98 to 103 atoms): 278 to 855 s each on 16 vCPUs (AMD EPYC, Intel Xeon).", "r²SCAN response to a field in VASP, 4 runs (100 to 103 atoms): 1,241 to 1,868 s each on 16 vCPUs (AMD EPYC, Intel Xeon).", "r²SCAN+rVV10 force constants in VASP, 4 runs (100 to 103 atoms): 629 to 836 s each on 16 vCPUs (AMD EPYC, Intel Xeon).", "r²SCAN+rVV10 elastic constants in VASP, 5 runs (98 to 103 atoms): 740 to 3,076 s each on 16 vCPUs (AMD EPYC, Intel Xeon).", "HSE06 levels in VASP, 4 runs (100 to 103 atoms): 157 to 246 s each on 16 vCPUs (AMD EPYC, Intel Xeon).", "r²SCAN optical spectrum in VASP, 4 runs (100 to 103 atoms): 540 to 932 s each on 16 vCPUs (AMD EPYC).", "r²SCAN response to a field in VASP (again, by damped steps, as the Born charges had missed their sum rule) (100 atoms): 1,736 s on 16 vCPUs (Intel Xeon).", "r²SCAN+rVV10 elastic constants in VASP, with no result: 735 s on 16 vCPUs (Intel Xeon)."]}